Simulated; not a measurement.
{"formula": "Ru2TiSi", "space_group": "Fm-3m", "property": "relaxed structure and ground state", "method": {"name": "PBEsol", "program": "dft", "in_general": "The crystal is relaxed with density functional theory in a plane-wave PAW code, using PBEsol, a GGA functional, with spin. DFT starts from a learned potential's guess (PET-MAD or PET-OMat) where that lies near the starting structure, and from the starting structure too where the guess goes far. A few collinear magnetic orders are tried wherever a moment survives, and the relaxation keeps the starting symmetry unless such an order lowers it. All this is at 0 K, for perfectly ordered crystals, without zero-point energy, spin–orbit coupling, a Hubbard U or long-range dispersion forces."}, "structure": {"cell": {"a": 5.937}, "sites": [["Ru", "8c", 0.25, 0.25, 0.25], ["Ti", "4a", 0, 0, 0], ["Si", "4b", 0.5, 0.5, 0.5]], "relaxed_in": "PBEsol", "starting_structure": "a calculated one from the Materials Cloud three-dimensional crystals database, as copied in the data set Massive Atomic Diversity", "before_relaxation": {"space_group": "Fm-3m", "cell": {"a": 5.933}, "sites": [["Ru", "8c", 0.25, 0.25, 0.25], ["Ti", "4a", 0, 0, 0], ["Si", "4b", 0.5, 0.5, 0.5]]}}, "values": {"volume_Å3_per_atom": 13.08, "density_g_per_cm3": 8.83, "formation_energy_eV_per_atom": -0.917, "band_gap_eV": 0.0, "magnetic_order": "none"}, "notes_on_the_results": {"notes": ["Relaxed Ru₂TiSi: space group Fm-3m, 4 atoms in the primitive cell, 13.08 Å³ per atom, 8.83 g/cm³", "Neighbours: Ru has 4 Ti at 2.57 Å, 4 Si at 2.57 Å and 6 Ru at 2.97 Å. Ti has 8 Ru at 2.57 Å and 6 Si at 2.97 Å. Si has 8 Ru at 2.57 Å and 6 Ti at 2.97 Å.", "Formation energy: −0.917 eV per atom, from hcp Ru (space group P6_3/mmc), ω-Ti (space group P6/mmm; PBEsol puts this form 14 meV per atom lower than hcp Ti) and Si (space group Fd-3m).", "Magnetism: no moments. No lower state came from starting with parallel spins.", "Band gap (PBEsol): none, as the valence and conduction bands overlap, by at least 0.17 eV. The density of states at the Fermi level, averaged over about 0.1 eV, is 0.03 per eV per atom."]}, "run_times": {"this_calculation": ["The learned potential PET-MAD, first guess at the structure, which DFT may not use (4 atoms): 12 s on 4 vCPUs (Intel Xeon).", "PBEsol single point, 4 runs (4 atoms): from 3 s (6×6×6 k-mesh, spin-polarised) to 3 s (9×9×9 k-mesh, spin-polarised, light settings) on 4 vCPUs (AMD EPYC), summing to 12 s.", "PBEsol relaxation, 2 runs (4 atoms, 4 steps): 3 s (9×9×9 k-mesh) and 7 s (16×16×16 k-mesh) on 4 vCPUs (AMD EPYC).", "PBEsol single point with band energies, 3 runs (4 atoms, 1,024 k-points): from 3 s (bands at 5 k-points) to 5 s (bands at 413 k-points) on 4 vCPUs (AMD EPYC), summing to 12 s.", "Together these used 3.1 vCPU-minutes."]}}